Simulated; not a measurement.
{"formula": "CaAgP", "space_group": "P-62m", "property": "point defect", "of": {"defect": "Cr on Ca's site"}, "method": {"name": "r²SCAN supercell at one k-point, searched from several starting structures in PBEsol, corrected for its size, and set against HSE06's band edges", "program": "VASP 6.6.1, with our DFT code for the band edges and the permittivity, and pydefect 0.10.1 for the correction", "known_error": "Twenty-nine levels of Ti to Cu, nearly all in tetrahedral semiconductors, were 0.2 eV from measured ones on average, but both in gaps of over 3.5 eV were 0.8 too high; formation energies were 0.5 eV off for Schottky and Frenkel pairs, nearly all in halides, and a like calculation of neutral oxygen vacancies was 0.8 eV off; those tests had no host whose gap r²SCAN closes."}, "notes": ["Charges from +4 to −2 were calculated, in a supercell of 54 atoms whose images lie 10.9 Å apart. There, at one mean-value k-point, away from Γ, VASP relaxed 42 defect structures with PBEsol, and then, with r²SCAN, the best at each charge that the defect held. A relaxation stops, often at its first step in the second functional, once it is predicted to gain under 4 meV more in the first or 8 meV in the second, and that gain is counted. One that runs out of steps may have up to 50 meV left. The size correction (after Kumagai and Oba) uses a static permittivity of 18 to 25 by axis, from our DFT code's perturbation theory with r²SCAN. That functional gives this crystal next to no gap, so the permittivity is a rough one, from a coarse k-mesh that avoids the points of high symmetry.", "Where Cr has a partly filled d or f shell, its levels are less sure, since r²SCAN misplaces such a shell."], "caution": "Some of these results are doubtful; see the notes after them.", "values": {"host_band_gap_eV": 0.15, "stable_charges": [0, -1], "transition_levels": [{"charges": "0/-1", "above_valence_band_eV": 0.12, "below_conduction_band_eV": 0.04}], "formation_energy_with_fermi_level_at_valence_band_top_eV": {"+1": 2.17, "0": 1.71, "-1": 1.82}, "formation_energy_with_fermi_level_in_mid_gap_eV": 1.71, "growth_for_these_energies": {"favours_the_defect": "most", "chemical_potentials_from_elements_at_0_K_eV": {"Cr": -0.1, "Ca": -1.59}, "in_equilibrium_with": ["elemental Ag", "solid CrP from the Materials Project"]}, "unpaired_electrons": {"0": 4, "-1": 5}}, "structure": {"cell": {"a": 7.031, "c": 4.184}, "sites": [["Ca", "3f", 0.4119, 0, 0], ["Ag", "3g", 0.7482, 0, 0.5], ["P", "1a", 0, 0, 0], ["P", "2d", "1/3", "2/3", 0.5]], "relaxed_in": "r²SCAN", "starting_structure": "a measured one from the Crystallography Open Database"}, "ground_state": {"method": "r²SCAN", "program": "our DFT code", "energy_above_hull_meV_per_atom": 0, "magnetic_order": "none"}, "notes_on_the_results": {"notes": ["Aligned by the mean electrostatic potential, HSE06's valence-band top lies 0.21 eV below r²SCAN's, and its conduction-band bottom 0.06 eV below r²SCAN's, whose gap is 0.01 eV with the supercell's settings. Since its bands meet or nearly do, r²SCAN's edges needn't be the same states as HSE06's, so whatever rests on them is rough. Unless it is said below, a deep level stays put while those edges move, so its depth changes by that edge's shift.", "No positive state was found to be stable in the gap (though the crossing (+1/0) lies only 0.47 eV inside the valence band).", "At a charge of 0, with four unpaired electrons and 93% of the atoms' spin on one Cr, it has 3 P at 2.62 to 2.70 Å and 6 Ag at 3.01 to 3.29 Å, where Ca had 5 P at 2.90 to 2.98 Å and 6 Ag at 3.16 to 3.28 Å (of which 2 P are now 3.26 to 3.33 Å away), and lies 0.4 Å off the site. At a charge of −1, with five unpaired electrons and 94% of the atoms' spin on one Cr, it has 3 P at 2.63 to 2.81 Å and 6 Ag at 2.98 to 3.25 Å, where Ca had 5 P at 2.90 to 2.98 Å and 6 Ag at 3.16 to 3.28 Å (of which 2 P are now 3.32 Å away), and lies 0.4 Å off the site.", "These numbers aren't settled, and are only for information. With the Fermi level at the valence-band top, the formation energy came out at 6.23 eV at a charge of +4.", "With the Fermi level at the valence-band top, the formation energy is 2.72 eV at a charge of +2 and 5.53 eV at −2. By these runs those charges are never stable, and in a larger cell the defect may not keep them.", "At a charge of +1, where it isn't stable, the last carriers may be the band's own, which only so small a cell holds near the defect. The level (0/−1) lies so near the conduction-band bottom that the charge −1 may not be stable. Only the nearest neighbours are listed, so longer bonds may be left out.", "The remaining notes are on the crystal's structure and ground state.", "The ground state's bands, in r²SCAN, touch or overlap only slightly, and that functional can close a real gap."]}, "run_times": {"this_property": ["Our DFT code, r²SCAN single point (9 atoms, 96 k-points): 9 s on 4 vCPUs (AMD EPYC).", "Our DFT code, HSE06 single point with band energies, 3 runs (9 atoms, 112 k-points): from 54 s (bands at 1 k-point) to 71 s (bands at 3 k-points) on 16 vCPUs (AMD EPYC), summing to 3.1 min.", "Our DFT code, r²SCAN single point with band energies (9 atoms, 112 k-points, bands at 4 k-points): 10 s on 4 vCPUs (AMD EPYC).", "Our DFT code, r²SCAN DFPT permittivity and Born charges with their ground state (9 atoms, 54 k-points): 4.7 min on 4 vCPUs (AMD EPYC).", "Our DFT code, r²SCAN DFPT Γ-point phonons with their ground state (9 atoms, 54 k-points): 16 min on 4 vCPUs (AMD EPYC).", "pydefect, finite-size charge corrections, 42 runs: 2 to 3 s each on 4 vCPUs, summing to 1.8 min.", "Its runs, timed or not, include those on the perfect crystal, and any on an element, but not those behind its hull of competing phases."]}}